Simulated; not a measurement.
{"formula": "CuF3", "space_group": "R-3c", "property": "lattice thermal conductivity", "of": {"temperature_K": 600}, "method": {"name": "the phonons' Boltzmann equation with three-phonon, four-phonon and isotope scattering but none by spins, and wave-like tunnelling between branches, on forces from r²SCAN", "program": "The DFT code, phono3py 4.13 and FourPhonon 1.3, with our own scripts for the force constants", "known_error": "In our test of r²SCAN near 300 K on 44 crystals that are bonded in three dimensions, it lay typically 13% above single crystals' measured values and 50% above polycrystals', and one in ten was off by a factor of 2. None of those was a metal or a magnet, or held hydrogen."}, "notes": ["The conductivity is a mean over directions, for the perfect lattice as it is at 0 K, whether or not that survives to this temperature.", "The force constants were fitted to the forces in 108 randomly displaced supercells, with Born charges found by perturbation theory with PBEsol+U, on the crystal as relaxed in that, with a U of 7 eV on Cu.", "The forces are those of the antiferromagnetic state that was calculated, at 0 K. Heat that the spins carry is left out, and so is their scattering of phonons. That scattering would lower the lattice's part, above all where the spins are disordered. In our test at 300 K, MnF₂, MnO and MnTe, and NiO and Fe₂O₃ with a U, came out at 0.7 to 1.4 times their measured conductivities, but Cr₂O₃ at 3.4 times.", "The strongest bonds set the cubic forces' share, which says little of a loosely held atom.", "The carriers' medians are weighted by the heat that each mode carries, and that of the free path needn't be the product of the other two. These medians follow whichever modes still carry the heat, so more scattering can raise them.", "Branches are counted from the lowest at each wavevector.", "The phonons' mesh has 1,089 wavevectors, and a listed mode's share of the heat is that of all its equivalent wavevectors together. The modes nearest Γ also stand for the longer waves that the mesh misses, so their shares, and those of the lowest frequencies, depend on the mesh.", "Tunnelling between branches is in the conductivity, and is left out of the shares of the heat and of the medians.", "The heat capacity and the diffusivity too are the vibrations' alone.", "Wavevectors q are in the reciprocal axes of the conventional cell.", "The remaining notes are on the crystal's structure and ground state.", "r²SCAN can choose the wrong magnetic order, or give one to a crystal that really has none."], "caution": "The crystal's structure or ground state is in some doubt; see the notes after the results.", "structure": {"cell": {"a": 4.855, "c": 13.008}, "sites": [["Cu", "6b", 0, 0, 0], ["F", "18e", 0.3713, 0, 0.25]], "relaxed_in": "r²SCAN", "starting_structure": "a calculated one, made by putting other elements into a structure from the Materials Project or the Crystallography Open Database and relaxing it with the learned potential PET-OMat"}, "values": {"conductivity_W_per_m_K": 7.0, "conductivity_by_axis_W_per_m_K": {"a": 5.8, "b": 5.8, "c": 9.4}, "isotopically_pure_conductivity_W_per_m_K": 7.0, "conductivity_in_100_nm_grains_W_per_m_K": 5.8, "conductivity_by_axis_within_one_100_nm_grain_W_per_m_K": {"a": 5.0, "b": 5.0, "c": 7.6}, "frequency_below_which_heat_is_carried_in_100_nm_grains_cm-1": {"50%": 101, "90%": 306}, "percent_of_heat_by_the_lowest_three_branches_in_100_nm_grains": 74, "lattice_thermal_diffusivity_mm2_per_s": 2.0, "isochoric_heat_capacity_MJ_per_m3_K": 3.54, "heat_carriers": {"median_free_path_nm": 11, "median_speed_km_per_s": 3.2, "median_lifetime_ps": 3.3, "percent_of_heat_capacity_that_carries_half_the_heat": 2.8}, "frequency_below_which_heat_is_carried_cm-1": {"50%": 91, "90%": 267}, "percent_of_heat_by_frequency_cm-1": {"0 to 50": 23, "50 to 100": 33, "100 to 150": 22, "150 to 200": 6, "200 to 250": 5, "250 to 300": 2, "300 to 350": 3, "350 to 400": 3, "over 400": 3}, "percent_of_heat_by_branch": {"1": 35, "2": 27, "3": 16, "4": 1, "5": 2, "6": 2, "7 to 24": 17}, "modes_that_carry_the_most_heat": [{"branch": 1, "at": "q = (1/11, 0, 0)", "equivalent_wavevectors": 6, "frequency_cm-1": 24, "speed_km_per_s": 4.4, "lifetime_ps": 30, "percent_of_heat": 3.8}, {"branch": 2, "at": "q = (1/11, 0, 0)", "equivalent_wavevectors": 6, "frequency_cm-1": 24, "speed_km_per_s": 3.9, "lifetime_ps": 28, "percent_of_heat": 2.7}, {"branch": 2, "at": "q = (0, 1/11, 1/3)", "equivalent_wavevectors": 6, "frequency_cm-1": 34, "speed_km_per_s": 3.9, "lifetime_ps": 24, "percent_of_heat": 2.4}, {"branch": 3, "at": "q = (1/11, 0, 0)", "equivalent_wavevectors": 6, "frequency_cm-1": 36, "speed_km_per_s": 5.9, "lifetime_ps": 9.7, "percent_of_heat": 2.2}, {"branch": 1, "at": "q = (1/11, 1/11, 1/3)", "equivalent_wavevectors": 12, "frequency_cm-1": 41, "speed_km_per_s": 3.4, "lifetime_ps": 15, "percent_of_heat": 1.7}, {"branch": 2, "at": "q = (1/11, 1/11, 1/3)", "equivalent_wavevectors": 12, "frequency_cm-1": 49, "speed_km_per_s": 4.4, "lifetime_ps": 8.4, "percent_of_heat": 1.7}, {"branch": 1, "at": "q = (1/11, 0, 1/3)", "equivalent_wavevectors": 6, "frequency_cm-1": 28, "speed_km_per_s": 2.5, "lifetime_ps": 38, "percent_of_heat": 1.6}, {"branch": 3, "at": "q = (0, 0, 1/3)", "equivalent_wavevectors": 2, "frequency_cm-1": 47, "speed_km_per_s": 5.4, "lifetime_ps": 16, "percent_of_heat": 1.5}], "heat_capacity_weighted_anharmonic_linewidth_percent_of_frequency": 3.2, "cubic_forces_at_classical_thermal_displacements_percent_of_harmonic": 27, "four_phonon_percent_of_heat_carrying_phonons_scattering": 12, "tunnelling_percent_of_conductivity": 8}, "ground_state": {"method": "r²SCAN", "program": "dft", "energy_above_hull_meV_per_atom": 0, "magnetic_order": "antiferromagnetic"}, "notes_on_the_results": {"notes": ["The conductivity would be 15% higher without four-phonon scattering, and 2% lower in the relaxation-time approximation.", "Our own correction for the longest sound waves, which phono3py's mesh samples poorly, gives 7% of the conductivity.", "The grains' walls are taken to scatter every phonon. The conductivity in grains includes 0.56 W/(m K) of tunnelling, which was calculated again with the walls' scattering added to the modes' widths. The values by axis within one grain include tunnelling.", "Tunnelling isn't calculated again for the mean values without four-phonon scattering and with one isotope of each element, but is held at 0.56 W/(m K).", "By the fitted force constants, the lowest optical mode at Γ is 153 cm⁻¹, with 100% of its kinetic energy on F; and the lowest mode of the waves that double the cell, at q = (0, 1/2, 1), is 96 cm⁻¹, with 59% of its kinetic energy on Cu and 41% on F. A mode can be low because its atoms are heavy, so these shares needn't show which atom is held most loosely.", "A separate calculation of its harmonic spectrum, by frozen waves, found no imaginary mode at its own wavevectors.", "The remaining notes are on the crystal's structure and ground state.", "Without a U, the gap in r²SCAN of a compound with moments on an open d shell can be several times too narrow."]}, "run_times": {"this_property": ["Drawing of randomly displaced supercells: 1 s on 4 vCPUs (Intel Xeon).", "r²SCAN single point, 112 runs (spin-polarised): from 8 s (24 atoms, 24 k-points) to 51 s (40 atoms, 50 k-points) on 16 vCPUs (AMD EPYC), summing to 28 min.", "PBEsol+U single point, 2 runs (8 atoms, spin-polarised): 6 s (100 k-points) and 12 s (432 k-points) on 4 vCPUs (AMD EPYC).", "PBEsol+U relaxation (8 atoms, 100 k-points, spin-polarised, 7 steps): 13 s on 4 vCPUs (AMD EPYC).", "PBEsol+U single point with band energies, 2 runs (8 atoms, 432 k-points, spin-polarised): 21 s (bands at 149 k-points) and 21 s (bands at 119 k-points) on 4 vCPUs (AMD EPYC).", "PBEsol+U DFPT permittivity and Born charges with their ground state (8 atoms, 196 k-points, further k-points of its own for the field's response, spin-polarised): 27 s on 16 vCPUs (AMD EPYC).", "phono3py and FourPhonon, phonon Boltzmann transport with three-phonon scattering and randomly sampled four-phonon processes, after a fit of force constants to given forces (8 atoms, 1,089 three-phonon q-points): 3.0 min on 16 vCPUs (Intel Xeon).", "Together these used 8.3 vCPU-hours."]}}